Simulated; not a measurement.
{"formula": "AlTi2O4", "space_group": "I-4", "property": "vacancy", "of": {"defect": "Ti vacancy", "charge": 0}, "method": {"name": "r²SCAN+U (U = 1.4 eV on Ti) supercell, relaxed in a fixed cell", "program": "dft", "known_error": ""}, "notes": ["Only the neutral defect was calculated, though in a crystal with a gap a charged one may cost less.", "The remaining notes are on the crystal's structure and ground state.", "r²SCAN+U can choose the wrong magnetic order, or give one to a crystal that really has none.", "A U can give moments to a compound with one d electron that really has none, as it does the metal SrVO₃, and VO₂, whose ions really pair.", "With a U, an order of the d orbitals can distort a crystal far more than it really does."], "caution": "Some of these results are doubtful; see the notes after them.", "values": {"formation_energy_with_its_atom_put_in_its_element_eV": null, "element_as": null, "change_of_net_moment_muB": null}, "structure": {"cell": {"a": 5.915, "c": 8.44}, "sites": [["Al", "2a", 0, 0, 0], ["Al", "2c", 0, 0.5, 0.25], ["Ti", "8g", 0.0006, 0.2431, 0.6255], ["O", "8g", 0.0073, 0.2463, 0.8763], ["O", "8g", 0.0078, 0.7417, 0.3744]], "relaxed_in": "r²SCAN+U (U = 1.4 eV on Ti)", "starting_structure": "a calculated one from the Open Quantum Materials Database"}, "ground_state": {"method": "r²SCAN+U", "program": "dft", "energy_above_hull_meV_per_atom": 12, "magnetic_order": "antiferromagnetic"}, "notes_on_the_results": {"notes": ["Those differ slightly, which adds to the error of any difference between the runs, and can by itself fail a check.", "Its energy isn't settled. The crystal itself has a lower form, into which the defect lets it relax. With the atom put back, the supercell of 112 atoms relaxes to 5 meV per atom under the crystal, or 0.60 eV in all. There O has moved furthest, by 0.14 Å, and to within 0.1 Å the space group is P-42_1m. It changes how the orbitals are filled over 5.1 Å away, so the supercell has left the crystal's state. In a supercell of 112 atoms that repeats every 11.8 Å, the calculation gave 0.46 eV for the vacancy on Ti, against Ti's fitted energy. The vacancy is set against the supercell relaxed without it, which lies 0.60 eV under the undistorted crystal. The cell's net moment changed by 2.00 μB. A lone vacancy's energy in this crystal may be very different, so nothing here counts as a value. A learned potential (PET-OMat) gave DFT its first guess. Five further starting structures for DFT, on one of the sites, had a new bond or two between the vacancy's anions, or one anion moved into the empty site. One of the first kind gave the lowest form, though those anions moved apart again. Its lead over the other forms may include the crystal's own gain. Such a starting structure might lower another site too.", "The remaining notes are on the crystal's structure and ground state.", "The crystal's structure is within 0.1 Å of space group Fd-3m.", "The crystal's relaxation began in space group Fd-3m with 14 atoms in the primitive cell, and didn't keep that symmetry.", "Learned potentials relaxed some other structures of this formula and put them higher, and DFT didn't calculate them, so one may still be lower.", "The lowest calculated mixture of competing phases rests on the fitted energy of Ti, with which that metal's compounds are usually off by 0.1 eV for each of its atoms, and seldom by over 0.3. Alloys and other metal-rich compounds of Ti are left out in r²SCAN+U, and one of them might lower the mixture."]}, "run_times": {"this_property": ["The learned potential PET-OMat, relaxations of a supercell with a vacancy (111 atoms, 2 defect positions): 4.5 min on 16 vCPUs (AMD EPYC).", "r²SCAN+U relaxation in a fixed cell, 20 runs (2×2×2 k-mesh, spin-polarised): from 7.4 min (111 atoms, 27 steps) to 49 min (111 atoms, 32 steps) on 16 vCPUs, summing to 6.7 h.", "r²SCAN+U single point, 11 runs (spin-polarised): from 8 s (28 atoms, 32 k-points) to 34 min (112 atoms, 48 k-points) on 16 vCPUs, summing to 96 min.", "r²SCAN+U relaxation in a fixed cell, 2 runs (111 atoms, 2×2×2 k-mesh, spin-polarised): 1.7 h (37 steps) and 2.4 h (20 steps) on 16 vCPUs.", "r²SCAN+U relaxation in a fixed cell (111 atoms, 2×2×2 k-mesh, spin-polarised, 31 steps): 4.9 h on 32 vCPUs (AMD EPYC).", "r²SCAN+U relaxation in a fixed cell, with its SCF unconverged, 3 runs (111 atoms, 2×2×2 k-mesh, spin-polarised): from 23 min to 89 min (7 steps) on 16 vCPUs (Intel Xeon), summing to 3.3 h.", "r²SCAN+U relaxation in a fixed cell, unfinished (111 atoms, 2×2×2 k-mesh, spin-polarised): 5.0 h on 32 vCPUs (AMD EPYC).", "Together these used 569 vCPU-hours.", "Its runs, timed or not, include those on the perfect crystal, but not any shared ones behind its element's energy."]}}